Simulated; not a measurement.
{"formula": "Cu10Zn4FeGe5S20", "space_group": "C2", "property": "magnetic ground state among collinear orders", "method": {"name": "r²SCAN", "program": "dft", "known_error": "On insulators without a U in our tests, it told rightly whether a magnet has a net moment or is an antiferromagnet in 124 of 135, missed measured ordered moments by 0.4 μB on average, and gave an order to 9 of 22 that really have none. Its competing phases and elements may have used any of our builds. Put on one zero, their energies agreed within 0.13 meV per atom in nine of ten, but about one magnetic run in fifty ended in another state."}, "notes": ["The moments are spins alone, and a site's is that within a sphere whose radius is about 0.4 of its atom's shortest bond.", "A label such as S3 counts that element's sites, in the structure's order."], "caution": "Some of these results are doubtful; see the notes after them.", "values": {"magnetic_order": "antiferromagnetic", "kind_of_order_is_decided_in_this_method": true, "net_moment_μB_per_formula_unit": 0.0, "site_moments_μB": {"Fe": [3.21, -3.21], "S3": [0.04, -0.04], "S7": [0.04, -0.04]}, "list_of_orders": [{"order": "the ground state's order (spins opposed in all of the Fe–Fe pairs at 5.29 Å, half at 6.48 Å and all at 23.65 Å)", "energy_meV_per_magnetic_atom": -5.9}, {"order": "spins opposed in all of the Fe–Fe pairs at 5.29 Å, half at 6.48 Å and none at 23.65 Å", "energy_meV_per_magnetic_atom": -5.9}, {"order": "spins opposed in none of the Fe–Fe pairs at 5.29 Å, all at 6.48 Å and none at 23.65 Å", "energy_meV_per_magnetic_atom": -1.8}, {"order": "spins opposed in none of the Fe–Fe pairs at 5.29 Å, all at 6.48 Å and all at 23.65 Å", "energy_meV_per_magnetic_atom": -1.6}, {"order": "parallel spins", "energy_meV_per_magnetic_atom": 0}]}, "structure": {"cell": {"a": 11.836, "b": 5.285, "c": 23.651, "beta": 90.05}, "sites": [["Cu", "4c", 0.0011, -0.0006, 0.2501], ["Cu", "4c", 0.0981, 0.5, 0.8506], ["Cu", "4c", 0.1008, 0.4996, 0.35], ["Cu", "4c", 0.1986, 0.9981, 0.9506], ["Cu", "4c", 0.2003, 0.9997, 0.4499], ["Zn", "4c", 0.0996, 0.9994, 0.6], ["Zn", "4c", 0.2015, 0.4994, 0.2], ["Fe", "2a", 0, 0.4997, 0], ["Ge", "2b", 0, 0.4994, 0.5], ["Ge", "4c", 0.1013, 0.9996, 0.1001], ["Ge", "4c", 0.1989, 0.4992, 0.7001], ["S", "4c", 0.0483, 0.2421, 0.1741], ["S", "4c", 0.0491, 0.2569, 0.6769], ["S", "4c", 0.0483, 0.7553, 0.9239], ["S", "4c", 0.0535, 0.7414, 0.4262], ["S", "4c", 0.1453, 0.741, 0.7741], ["S", "4c", 0.1511, 0.7571, 0.2769], ["S", "4c", 0.1517, 0.2457, 0.0261], ["S", "4c", 0.15, 0.2571, 0.523], ["S", "4c", 0.2475, 0.2413, 0.3737], ["S", "4c", 0.2484, 0.2561, 0.877]], "relaxed_in": "r²SCAN", "starting_structure": "a calculated one from the Alexandria database"}, "ground_state": {"method": "r²SCAN", "program": "dft", "energy_above_hull_meV_per_atom": 4}, "notes_on_the_results": {"notes": ["By their coarse meshes of k-points, the list's energies can be several meV off.", "Spins are opposed in all of the Fe–Fe pairs at 5.29 Å and in half at 6.48 Å. The spins form alternating (111) layers, 4.7 Å apart.", "This is the lowest state found from seven collinear starts. The list's distances and energies, per Fe, are from rougher runs with fewer k-points, on the structure relaxed from parallel spins. With the full k-points, and relaxed only where that promised a gain, this state lies 5.9 meV per Fe below parallel spins. Relaxing this order promised next to no gain, so its structure is the one to which the parallel start relaxed. The list leaves out further states, from 0.0 up.", "Other spin states of Fe were relaxed from the one that is given, of a net 4 μB per Fe, with any net moment held. They kept its symmetry, so another distortion could lower them. The state of 2 μB lies 880 meV per Fe higher, and has no gap, so it may well need such a distortion. Removing the spin costs 2.4 eV with no atom moved, so that wasn't relaxed.", "Without a U, the gap in r²SCAN of a compound with moments on an open d shell can be several times too narrow."]}}